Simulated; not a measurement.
{"formula": "Tl4S3", "space_group": "P2_1/c", "property": "surface energy and band edges", "of": {"face": "(1 0 0)", "termination": "S (out of TlS), with Tl (out of TlS) at 0.83 Å and Tl at 1.62 Å beneath it as cut"}, "method": {"name": "r²SCAN+rVV10 on a slab", "program": "dft"}, "notes": ["The cut isn't flat, but goes round some atoms.", "The cut breaks 15.4 Tl–S (3.15 to 3.25 Å) bonds per nm², besides 5.8 Tl–Tl (3.49 to 3.73 Å) contacts, for the two new faces together.", "The slab is bare and stoichiometric. A learned potential (PET-OMat) chose its cut and starting positions, from which r²SCAN+rVV10 relaxed it.", "The values leave out spin–orbit coupling.", "The remaining notes are on the crystal's structure and ground state.", "Without spin–orbit coupling, a narrow gap in r²SCAN+rVV10 of a compound of Sb, Te, Hg or Tl can be too wide as well as too narrow."], "caution": "Some of these results are doubtful; see the notes after them.", "structure": {"cell": {"a": 7.712, "b": 12.999, "c": 7.97, "beta": 103.59}, "sites": [["Tl", "4e", 0.0542, -0.001, 0.2842], ["Tl", "4e", 0.16, 0.2309, 0.034], ["Tl", "4e", 0.3783, 0.6854, 0.5893], ["Tl", "4e", 0.3846, 0.5579, 0.2064], ["S", "4e", 0.0559, 0.7502, 0.2674], ["S", "4e", 0.2674, 0.0448, 0.034], ["S", "4e", 0.409, 0.1421, 0.553]], "relaxed_in": "r²SCAN+rVV10", "starting_structure": "a measured one from the Crystallography Open Database", "slab": {"atoms": 56, "thickness_A": 15.0, "surface_cell": {"a": 7.97, "b": 13.0, "gamma": 90.0}}}, "values": {"surface_energy_J_per_m2": null, "ionisation_energy_eV": null, "electron_affinity_eV": null}, "ground_state": {"method": "r²SCAN+rVV10", "program": "dft", "energy_above_hull_meV_per_atom": 0, "magnetic_order": "none"}, "notes_on_the_results": {"notes": ["More than 3.5 Å below the face, neighbouring atoms move 0.6 Å against each other as the slab relaxes, so it may no longer be a piece of this crystal. So its figures are unreliable, and none is given as a value."], "on_the_method": {"known_error": "None applies, since it gives no value."}}, "run_times": {"this_property": ["The learned potential PET-OMat, first guess at the structure, which DFT may not use (28 atoms): 10 s on 4 vCPUs (AMD EPYC).", "The learned potential PET-OMat, screening and relaxations of candidate slabs, 3 runs (at most 128 atoms): from 2.2 min (1 face) to 12 min (14 faces) on 16 vCPUs (AMD EPYC), summing to 16 min.", "r²SCAN+rVV10 relaxation in a fixed cell, 8 runs (cell with vacuum): from 54 s (56 atoms, 6 k-points, 10 steps) to 4.2 min (56 atoms, 6 k-points, 8 steps) on 16 vCPUs, summing to 16 min.", "r²SCAN+rVV10 single point, 16 runs: from 6 s (28 atoms, 24 k-points) to 67 s (84 atoms, 12 k-points, cell with vacuum) on 16 vCPUs, summing to 7.5 min.", "r²SCAN+rVV10 single point with band energies, 4 runs: from 17 s (28 atoms, 24 k-points, bands at 1 k-point) to 5.5 min (112 atoms, 6 k-points, bands at 17 k-points, cell with vacuum) on 16 vCPUs (Intel Xeon), summing to 10 min.", "r²SCAN+rVV10 single point with band energies (28 atoms, 12 k-points, bands at 1 k-point): 32 s on 4 vCPUs (Intel Xeon).", "HSE06 single point with band energies (28 atoms, 12 k-points, bands at 4 k-points): 38 s on 32 vCPUs (Intel Xeon).", "HSE06 single point, 3 runs (56 atoms, cell with vacuum): from 50 s (2 k-points) to 8.4 min (6 k-points) on 16 vCPUs, summing to 10 min.", "Together these used 17 vCPU-hours.", "These runs were for 5 cuts of its faces together."]}}